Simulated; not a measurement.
{"formula": "Cd2MnS3", "space_group": "Cm", "property": "band gap", "method": {"name": "HSE06, without phonons or spin–orbit coupling", "program": "dft", "known_error": "In our tests on eight chalcogenides of divalent manganese, HSE06 missed the measured gap by 0.3 eV on average, and was about 1 eV too narrow in the one oxide."}, "notes": ["Whether the gap is direct is judged in the zone of the magnetic cell, which is twice as large as the crystal's primitive cell and folds its bands.", "Excitations within a partly filled d shell can absorb light far below this gap.", "The remaining notes are on the crystal's structure and ground state.", "A non-collinear magnetic order, of which none was calculated, may be lower.", "r²SCAN can choose the wrong magnetic order, or give one to a crystal that really has none."], "caution": "The crystal's structure or ground state is in some doubt; see the notes after the results.", "values": {"band_gap_eV": 2.59, "gap_type": "direct", "least_direct_gap_eV": 2.59}, "structure": {"cell": {"a": 15.1, "b": 4.083, "c": 9.72, "beta": 105.23}, "sites": [["Cd", "2a", 0, 0, 0], ["Cd", "2a", 0.0569, 0, 0.6052], ["Cd", "2a", 0.3316, 0, 0.6628], ["Cd", "2a", 0.6688, 0, 0.3255], ["Mn", "2a", 0.3885, 0, 0.2676], ["Mn", "2a", 0.7253, 0, 0.9408], ["S", "2a", 0.209, 0, 0.7996], ["S", "2a", 0.2699, 0, 0.3942], ["S", "2a", 0.537, 0, 0.4432], ["S", "2a", 0.6023, 0, 0.0582], ["S", "2a", 0.871, 0, 0.1257], ["S", "2a", 0.9308, 0, 0.7335]], "relaxed_in": "r²SCAN", "starting_structure": "a calculated one from the Materials Project"}, "ground_state": {"method": "r²SCAN", "program": "dft", "energy_above_hull_meV_per_atom": 13, "band_gap_eV": 1.86, "magnetic_order": "antiferromagnetic"}, "notes_on_the_results": {"notes": ["The remaining notes are on the crystal's structure and ground state.", "In its magnetic order, a distortion shifts atoms by up to 0.02 Å, which is averaged out in the structure that is given."]}, "run_times": {"this_property": ["HSE06 single point with band energies (24 atoms, 18 k-points, bands at 6 k-points, spin-polarised): 2.1 min on 32 vCPUs (AMD EPYC)."]}}